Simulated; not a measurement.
{"formula": "Mg5TeSe4", "space_group": "I-4m2", "property": "electronic permittivity and Born charges", "method": {"name": "HSE06 perturbation theory, with the ions held, on the structure from r²SCAN+rVV10", "program": "dft", "known_error": "In our tests of HSE06 on 19 crystals without moments, the electronic permittivity was typically 2% from the measured one, and at worst 35% too low."}, "notes": ["Those differ slightly, which adds to the error of any difference between the runs, and can by itself fail a check.", "The indices and the reflectance, at normal incidence, hold well below the gap and above the vibrations, and the polarisability is by Clausius and Mossotti's relation.", "Tensors have x along a and y in the plane of a and b, and a Born tensor is that of the atom at its site's listed position, with a row for each direction of the field. An element's sites are numbered in the structure's order.", "The structure's stability wasn't tested in HSE06.", "The values leave out spin–orbit coupling.", "The remaining notes are on the crystal's structure and ground state.", "The gap in r²SCAN+rVV10 is typically 20 to 30% too narrow, by our tests."], "caution": "Some of these results are doubtful; see the notes after them.", "values": {"electronic_permittivity": 4.42, "refractive_index": 2.1, "principal_refractive_indices": [2.102, 2.103, 2.103], "birefringence": 0.0, "reflectance_below_the_gap": 0.126, "electronic_polarisability_Å3_per_formula_unit": 34.8, "electronic_permittivity_tensor": [[4.42, 0, 0], [0, 4.42, 0], [0, 0, 4.42]], "born_charges_e": [{"site": "Mg1", "mean": 1.94}, {"site": "Mg2", "mean": 1.87, "tensor": [[1.88, 0, 0], [0, 1.86, 0], [0, 0, 1.88]]}, {"site": "Mg3", "mean": 1.93, "tensor": [[1.95, 0, 0], [0, 1.93, 0], [0, 0, 1.93]]}, {"site": "Te", "mean": -1.75, "tensor": [[-1.7, 0, 0], [0, -1.7, 0], [0, 0, -1.84]]}, {"site": "Se1", "mean": -1.94}, {"site": "Se2", "mean": -1.96, "tensor": [[-1.97, 0, 0], [0, -1.98, 0], [0, 0, -1.91]]}]}, "structure": {"cell": {"a": 4.274, "c": 29.988}, "sites": [["Mg", "2a", 0, 0, 0], ["Mg", "4e", 0, 0, 0.1925], ["Mg", "4e", 0, 0, 0.4041], ["Te", "2c", 0, 0.5, 0.25], ["Se", "4f", 0, 0.5, 0.048], ["Se", "4f", 0, 0.5, 0.6441]], "relaxed_in": "r²SCAN+rVV10", "starting_structure": "a calculated one, made by putting other elements into a structure from the Materials Project or the Crystallography Open Database and relaxing it with the learned potential PET-OMat"}, "ground_state": {"method": "r²SCAN+rVV10", "program": "dft", "energy_above_hull_meV_per_atom": 30, "magnetic_order": "none"}, "notes_on_the_results": {"notes": ["The field's k-mesh was a little too coarse. So HSE06's response is corrected by two thirds of the change that r²SCAN shows from that mesh to a converged one, since HSE06's electronic permittivity changed by about that share in our tests. Uncorrected, the mean electronic permittivity is 4.37."]}, "run_times": {"this_property": ["HSE06 single point (10 atoms, 25 k-points): 18 s on 16 vCPUs (AMD EPYC).", "HSE06 DFPT permittivity and Born charges with their ground state (10 atoms, 25 k-points): 10 min on 16 vCPUs (AMD EPYC).", "r²SCAN DFPT permittivity and Born charges with their ground state (10 atoms, 25 k-points): 79 s on 4 vCPUs (AMD EPYC).", "r²SCAN DFPT permittivity and Born charges with their ground state (10 atoms, 81 k-points, 81-point k-mesh for the density and further k-points of its own for the field's response): 41 s on 4 vCPUs (AMD EPYC 9R05).", "Together these used 3.0 vCPU-hours."]}}